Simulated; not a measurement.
{"formula": "Y4Sb3Se", "space_group": "Cmmm", "property": "optical response and colour of a metal", "method": {"name": "r²SCAN+rVV10", "program": "dft", "known_error": "In our tests on 21 metals, its reflectance near 633 nm missed the measured one by 4 percentage points in the median, but by 19 to 28 in copper, TiN and AuAl₂, and in an earlier test by 38 in VN."}, "notes": ["The spectrum is that of independent particles, without local fields or spin–orbit coupling. The free electrons' damping isn't calculated, but taken as 0.1 eV. The transitions between bands are smeared by 0.1 eV, and their lifetimes, which would smooth peaks and dips, are left out.", "A reflectance is a flat surface's at normal incidence, and the colour is that of its mirror reflection in daylight. They and ε are means over polarisations. The film is free-standing and has that mean ε, and the sunlight is AM1.5G. The sphere is far smaller than the wavelength, and a value for a range is a mean over photon energy.", "The lowest plasmon is taken as the first energy at which ε₁ rises through zero with an ε₂ under 2, or under 5 if that zero is sharp. The strongest peak of energy loss can lie far higher."], "values": {"unscreened_plasma_energy_of_free_electrons_eV": 3.62, "polarisation_of_plasmon_and_onset": "none, as they are those of the mean ε", "lowest_plasmon_eV": 0.96, "interband_onset_eV": null, "width_of_clear_window_above_plasmon_eV": 0.0, "reflectance_percent": {"450 nm": 36, "550 nm": 37, "633 nm": 34, "650 nm": 34}, "permittivity_at_633_nm": {"ε1": 9.6, "ε2": 8.1}, "interband_ε2": {"0.5 eV": 1.7, "0.75 eV": 0.63, "1 eV": 1.5, "1.25 eV": 4.1, "1.5 eV": 5.8, "2 eV": 8.3, "3 eV": 9.5, "5 eV": 9.7}, "colour_CIELAB": {"L*": 67, "a*": -2, "b*": 0, "C*": 2}, "sunlight_absorbed_by_an_opaque_piece_percent": 63, "daylight_through_a_10_nm_film_percent": 39, "width_of_hyperbolic_range_eV": 0.0, "absorption_of_a_small_sphere_in_water_um2_per_um3": {"400 to 700 nm": 12, "700 to 1350 nm": 6.8}, "mean_interband_ε2_from_800_to_2500_nm": 2.6}, "structure": {"cell": {"a": 8.599, "b": 12.167, "c": 4.302}, "sites": [["Y", "4g", 0.2465, 0, 0], ["Y", "4j", 0, 0.2477, 0.5], ["Sb", "2c", 0.5, 0, 0.5], ["Sb", "4e", 0.25, 0.25, 0], ["Se", "2d", 0, 0, 0.5]], "relaxed_in": "r²SCAN+rVV10", "starting_structure": "a calculated one from the Alexandria database"}, "ground_state": {"method": "r²SCAN+rVV10", "program": "dft", "energy_above_hull_meV_per_atom": 5, "magnetic_order": "none"}, "notes_on_the_results": {"notes": ["With the transitions between bands, the lowest plasmon lies at 0.96 eV, where the mean ε₁ rises through zero and ε₂, with the free electrons' part, is 2.7. With such a loss a zero counts only if its width is under a fifth of its energy, and this one's width is 0.15 eV, which depends on the assumed damping. By axis, the lowest plasmons are: 0.96 eV along a, none under 8 eV (a zero at 0.98 eV is too damped) along b and 0.95 eV along c.", "Up to 8 eV, the mean ε₂ of the transitions between bands has a local peak of 10 at 2.4 eV. It is already over 1 at 0.3 eV, the lowest energy that is looked at, so no onset is given. But it falls under 1 higher up. Counting only energies below 5 eV, it stays there longest from 0.60 eV, and that stretch ends at 0.93 eV. It is over 1 at the plasmon, so no clear window, in which it would stay under 1, opens there.", "Between 0.5 and 5 eV, a small sphere of it in water absorbs with its most prominent peak at 0.88 eV, where its cross-section for each volume is 36 μm² per μm³ and ε is −3.4 + 2.4i for the polarisation that absorbs most. By 5 eV that cross-section has risen further, to 44. The sphere's plasmon needs ε₁ near −3.5 and a small ε₂.", "From 5.15 eV to 5.36 eV, ε₁ is negative for one polarisation and positive for another. But to count as hyperbolic it has to be larger in size than ε₂ in both, and no such range is 0.05 eV wide. Within that stretch it comes nearest at 5.24 eV, where ε is −0.30 + 8.9i along a, 0.10 + 9.3i along b and 0.32 + 9.5i along c."]}, "run_times": {"this_property": ["r²SCAN+rVV10 single point with independent-particle optics (8 atoms, 250 k-points, 82 empty bands): 39 min on 4 vCPUs (AMD EPYC)."]}}